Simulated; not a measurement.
{"property": "core-level binding energies and their shifts (XPS)", "surface": "bare NiAl(110)", "species": "Ti(NMe2)4 (tetrakis(dimethylamido)titanium), adsorbed whole. 2 of its N are each bonded to 1 Al of the surface; its Ti is bonded to 2 Ni of the surface.", "structure_from": "r²SCAN+rVV10 in our DFT code relaxed it, after a search with a learned potential. It's the lowest structure found in which the adsorbate stays whole, and its reactions, which may lead lower, weren't searched for. In that functional it lies at -1.77 eV from the clean slab and the free adsorbate.", "series": ["Core levels after adsorption of compounds of Ti on bare NiAl(110), changing the ligands", "Core levels after adsorption of the compounds M(NMe2)4 on bare NiAl(110), changing the central atom M", "Core levels after adsorption of Ti(NMe2)4 on bare silicides and aluminides, changing the compound"], "slab": "The slab was cut from the bulk crystal, with 4 atomic layers. The lowest 2 are held at the bulk's places. Here its cell has 32 Ni, 32 Al, Ti, 8 C, 4 N and 24 H in all, on 0.92 nm², which makes 1.08 of the added species per nm².", "definition": "A binding energy is the energy that takes one electron out of that atom's core shell, with the other electrons relaxed and the nuclei held, as in the main line of an X-ray photoelectron spectrum (XPS). It counts from the Fermi level. For a shift from a gas, the clean face's work function is added. A shift is this line less the other, so that a positive one is a higher binding energy. Its initial-state part is the change in the depth of the shell's Kohn–Sham level without a hole, and its final-state part is the rest, which is negative where the hole is better screened. Satellites, multiplets and vibrations are left out.", "method": "Plane-wave PAW DFT in VASP 6.6.1, in r²SCAN, RPBE and PBEsol, all on that one structure, with a cutoff of 450 eV, real-space projectors, Gaussian smearing of 0.15 eV, a Γ-centred 3×3 mesh, and the Coulomb kernel cut off across the vacuum. The PAW files are Ni, Al_GW, Ti_sv, C, N_GW and H. Each energy is the difference of two self-consistent total energies, with and without the hole (ΔSCF). The hole is spherical and has no spin, and the rest of the core is frozen. The runs have no spin. The electron goes to the Fermi level. Our own classical correction, for a charge and its mirror image with the calculated dipole, takes out the repulsion of the hole's periodic images. Charges are Bader's, from critic2, and count the hole's own. They're only a rough guide to a shift, since a hole makes its atom's basin swell, and the border between two atoms of one element moves easily. So a species' gain of Bader electrons overstates what the hole draws from the slab, most of all where its atom is bonded to the surface. A bond here is a distance within about 0.4 Å of the sum of two covalent radii.", "scale": "The calculation gives only differences, so each functional is made to match one measured line of each element, which no shift depends on: Ti 2p3/2 at 453.8 eV from the Fermi level in titanium (as given by the X-Ray Data Booklet); N 1s at 405.52 eV in NH3 gas (as given by Jana and Herbert, 2023); C 1s at 290.84 eV in CH4 gas (as given by Wang and Chong, 2025); Ni 2p3/2 at 852.8 eV from the Fermi level in NiAl (as given by Hsu et al., 1988); Al 2p3/2 at 72.7 eV from the Fermi level in aluminium (as given by Preobrajenski et al., 2021).", "known_errors": "Our lab check was on faces of metals, clean and with atoms or small molecules. r²SCAN missed 19 measured shifts of the substrate's own top atoms by 0.07 eV on average, or 20% of their mean size (RPBE by 0.06 eV and PBEsol by 0.06 eV), and by 0.1 at most, and had the right sign in 15 of the 15 of 0.2 eV or more. It missed 34 binding energies by 0.20 eV on average, or 0.05% (RPBE by 0.26 eV and PBEsol by 0.27 eV), and by 0.7 at most. In a change of those from one species or surface to another it missed by 0.29 eV, or 23% of the changes' mean size. That met our own marks. It had no case like this one, with such a species on this sort of substrate, so these values' errors may be larger. A transition metal's own line in a compound is less sure: r²SCAN missed 6 measured shifts of Ti, Cr, Fe and Co between gases by 0.45 eV on average, or 18% (HSE06 by 0.30 eV). The scale of Ti and Al is set in a metallic crystal, and carries over to other materials less well. On such scales r²SCAN's binding energies of gases were off from measurements by -0.1 to +0.1 eV for Sn, -1.2 to -0.3 eV for Ti, -1.1 to -0.3 eV for Cr, +0.3 to +0.4 eV for Fe and +0.2 to +0.9 eV for Co (at most 0.3%), and no other element was tested. A distance between such a line and another element's has that error too, and shifts between like compounds should be surer. On the molecules by which we chose the PAW files, r²SCAN's shifts differed on average from those of all-electron PySCF, whose whole core relaxes, by 0.09 eV for Ti (3%; 3 molecules; 0.10 eV in the final-state part alone), 0.04 eV for N (1%; 8 molecules; 0.02 eV in the final-state part alone), 0.05 eV for C (1%; 10 molecules; 0.03 eV in the final-state part alone), 0.08 eV for Ni (8%; 3 molecules; 0.23 eV in the final-state part alone) and 0.15 eV for Al (6%; 6 molecules; 0.09 eV in the final-state part alone). In tests on Al, Cu or Ru, a line moved by 0.02 eV on average and 0.07 at most with the holes twice as far apart, at the same coverage (6 holes, in PBEsol); by 0.01 eV on average and 0.02 at most with a finer k-mesh (6 holes, in PBEsol); by 0.04 eV on average and 0.14 at most with a cutoff of 600 eV and exact projectors (6 holes, in r²SCAN). At the top of a tall species the holes' distance moved one by 0.11 eV. No thicker slab of a metal was tested. No shift of a surface species from a free molecule was checked against measurements, and such a one also has the error of the face's vacuum level. The lines are for this coverage, and include the field of the species in the other cells. In three PBEsol tests outside metals, a quarter of the coverage moved a line by 0.14 to 0.37 eV, or 14 to 27% of the species' change to the vacuum level. A line also depends on its structure: bonds 0.02 Å shorter moved one molecule's Hf 4f by 0.22 eV.", "substrate": {"about": "Its own lines are of a hole in a supercell of 128 atoms of the bulk crystal, at the slab's calculated lattice. The scales' crystals have lattices of their own, so even a pure metal's line can differ a little from the one that sets its scale.", "binding_energy_eV": {"Ni 2p3/2": {"r²SCAN": 852.87, "RPBE": 852.87, "PBEsol": 852.87}, "Al 2p3/2": {"r²SCAN": 72.42, "RPBE": 72.48, "PBEsol": 72.46}}, "clean_face's_work_function_eV": {"r²SCAN": 4.83, "RPBE": 4.62, "PBEsol": 4.81}, "work_function_with_the_species_in_r²SCAN_eV": 3.06}, "lines": [{"line": "Ti 2p3/2", "atom": "Ti1", "which_is": "Ti in Ti(NMe2)4, bonded to 4 N, and to 2 Ni of the surface", "atoms_like_it_with_itself": 1, "bond_lengths_ang": {"N": [1.9, 1.91, 2.21, 2.21], "surface Ni": [3.12, 3.13]}, "height_over_the_clean_face's_outermost_heavy_atom_ang": 2.7, "doubt": "So cases with and without spin compare poorly.", "binding_energy_eV": {"RPBE": 455.25, "PBEsol": 455.2}, "shifts": [{"from": "free Ti(NMe2)4's Ti bonded to 4 N", "eV": {"RPBE": -0.53, "PBEsol": -0.29}, "initial-state_part_in_r²SCAN_eV": 2.67, "final-state_part_in_r²SCAN_eV": -3.08}], "in_r²SCAN": {"bader_charge_without_and_with_the_hole_e": [1.95, 1.54], "species'_gain_of_bader_electrons_with_the_hole": 1.12, "correction_for_the_hole's_images_already_included_eV": 0.0}}, {"line": "N 1s", "atom": "N2", "which_is": "N in Ti(NMe2)4, bonded to 2 C and Ti, and to Al of the surface", "atoms_like_it_with_itself": 2, "bond_lengths_ang": {"C": [1.47, 1.47], "Ti": [2.21], "surface Al": [1.99]}, "height_over_the_clean_face's_outermost_heavy_atom_ang": 2.3, "binding_energy_eV": {"r²SCAN": 398.24, "RPBE": 398.26, "PBEsol": 398.4}, "shifts": [{"from": "free Ti(NMe2)4's N bonded to 2 C and Ti", "eV": {"r²SCAN": 0.23, "RPBE": 0.11, "PBEsol": 0.22}, "initial-state_part_in_r²SCAN_eV": 2.04, "final-state_part_in_r²SCAN_eV": -1.81}], "in_r²SCAN": {"bader_charge_without_and_with_the_hole_e": [-1.44, -1.3], "species'_gain_of_bader_electrons_with_the_hole": 0.54, "correction_for_the_hole's_images_already_included_eV": -0.02}}, {"line": "C 1s", "atom": "C3", "which_is": "C in Ti(NMe2)4, bonded to 3 H and N", "atoms_like_it_with_itself": 6, "bond_lengths_ang": {"H": [1.09, 1.1, 1.1], "N": [1.47]}, "height_over_the_clean_face's_outermost_heavy_atom_ang": 2.9, "binding_energy_eV": {"r²SCAN": 285.41, "RPBE": 285.39, "PBEsol": 285.36}, "shifts": [{"from": "free Ti(NMe2)4's C bonded to 3 H and N (the mean of 8 such atoms, at 290.83 eV in r²SCAN, which lie from 290.77 to 290.88)", "eV": {"r²SCAN": -0.6, "RPBE": -0.74, "PBEsol": -0.63}, "initial-state_part_in_r²SCAN_eV": 1.38, "final-state_part_in_r²SCAN_eV": -1.98}], "in_r²SCAN": {"bader_charge_without_and_with_the_hole_e": [0.29, -0.79], "species'_gain_of_bader_electrons_with_the_hole": 0.54, "range_of_the_like_atoms'_initial-state_shifts_from_this_one_eV": [-0.03, 0.12], "correction_for_the_hole's_images_already_included_eV": -0.03}}, {"line": "C 1s", "atom": "C4", "which_is": "C in Ti(NMe2)4, bonded to 3 H and N", "atoms_like_it_with_itself": 2, "bond_lengths_ang": {"H": [1.09, 1.1, 1.1], "N": [1.45]}, "height_over_the_clean_face's_outermost_heavy_atom_ang": 5.2, "doubt": "With a hole in every cell the work function is under 2 eV, so the species probably draws too many electrons. In one such test, putting the holes twice as far apart cut those by 30%, and the line by 0.11 eV. The hole draws much of an electron from the slab, although it lies over 4 Å above the surface. That state may be weak in a spectrum, whose main line would then lie higher.", "binding_energy_eV": {"r²SCAN": 286.44, "RPBE": 286.37, "PBEsol": 286.38}, "shifts": [{"from": "free Ti(NMe2)4's C bonded to 3 H and N (the mean of 8 such atoms, at 290.83 eV in r²SCAN, which lie from 290.77 to 290.88)", "eV": {"r²SCAN": 0.44, "RPBE": 0.24, "PBEsol": 0.39}, "initial-state_part_in_r²SCAN_eV": 1.88, "final-state_part_in_r²SCAN_eV": -1.44}], "in_r²SCAN": {"bader_charge_without_and_with_the_hole_e": [-0.77], "species'_gain_of_bader_electrons_with_the_hole": 0.77, "correction_for_the_hole's_images_already_included_eV": -0.1}}, {"line": "N 1s", "atom": "N5", "which_is": "N in Ti(NMe2)4, bonded to 2 C and Ti", "atoms_like_it_with_itself": 2, "bond_lengths_ang": {"C": [1.45, 1.45], "Ti": [1.9]}, "height_over_the_clean_face's_outermost_heavy_atom_ang": 3.8, "doubt": "With a hole in every cell the work function is under 2 eV, so the species probably draws too many electrons. In one such test, putting the holes twice as far apart cut those by 30%, and the line by 0.11 eV.", "binding_energy_eV": {"r²SCAN": 398.22, "RPBE": 398.22, "PBEsol": 398.39}, "shifts": [{"from": "free Ti(NMe2)4's N bonded to 2 C and Ti", "eV": {"r²SCAN": 0.21, "RPBE": 0.07, "PBEsol": 0.2}, "initial-state_part_in_r²SCAN_eV": 2.09, "final-state_part_in_r²SCAN_eV": -1.88}], "in_r²SCAN": {"bader_charge_without_and_with_the_hole_e": [-1.22, -1.17], "species'_gain_of_bader_electrons_with_the_hole": 0.76, "correction_for_the_hole's_images_already_included_eV": -0.06}}, {"line": "Ni 2p3/2", "atom": "Ni6", "which_is": "surface Ni bonded to 6 Al and 4 Ni, and to Ti of the species", "atoms_like_it_with_itself": 2, "bond_lengths_ang": {"Al": [2.38, 2.45, 2.5, 2.51, 2.51, 2.52], "Ni": [2.71, 2.81, 2.81, 2.94], "species Ti": [3.12]}, "height_over_the_clean_face's_outermost_heavy_atom_ang": -0.1, "binding_energy_eV": {"r²SCAN": 852.68, "RPBE": 852.66, "PBEsol": 852.64}, "shifts": [{"from": "the substrate's own line", "eV": {"r²SCAN": -0.19, "RPBE": -0.22, "PBEsol": -0.23}, "initial-state_part_in_r²SCAN_eV": -0.18, "final-state_part_in_r²SCAN_eV": -0.01}], "in_r²SCAN": {"bader_charge_without_and_with_the_hole_e": [-1.77, -0.98], "correction_for_the_hole's_images_already_included_eV": 0.0}}, {"line": "Al 2p3/2", "atom": "Al7", "which_is": "surface Al bonded to 6 Ni and 2 Al, and to N of the species", "atoms_like_it_with_itself": 2, "bond_lengths_ang": {"Ni": [2.51, 2.52, 2.53, 2.54, 2.79, 2.81], "Al": [2.88, 2.9], "species N": [1.99]}, "height_over_the_clean_face's_outermost_heavy_atom_ang": 0.4, "binding_energy_eV": {"r²SCAN": 72.6, "RPBE": 72.66, "PBEsol": 72.64}, "shifts": [{"from": "the substrate's own line", "eV": {"r²SCAN": 0.18, "RPBE": 0.19, "PBEsol": 0.18}, "initial-state_part_in_r²SCAN_eV": 0.21, "final-state_part_in_r²SCAN_eV": -0.03}], "in_r²SCAN": {"bader_charge_without_and_with_the_hole_e": [1.81, 0.44], "correction_for_the_hole's_images_already_included_eV": 0.0}}], "agreement_of_the_functionals": {"shifts_whose_sign_they_agree_on": 6, "shifts_whose_sign_they_disagree_on": 0, "other_shifts_within_0.1_eV_of_zero_in_one_or_more": 1, "their_mean_span": "0.13 eV, or 40% of the shifts' mean size"}, "clean_face's_top_atoms'_binding_energies_in_r²SCAN_eV": ["Al bonded to 6 Ni and 4 Al, 0.0 Å deep: 72.25", "Ni bonded to 6 Al and 4 Ni, 0.2 Å deep: 852.50", "Al bonded to 8 Ni and 6 Al, 2.1 Å deep: 72.27", "Ni bonded to 8 Al and 6 Ni, 2.1 Å deep: 852.83"], "structure": {"about": "In Å, with z along the outward normal. The atoms with lines are numbered, and the rest of the species and the slab's nearest atoms follow.", "cell_ang": [[11.43, 0.0, 0.0], [-5.715, 8.082, 0.0], [0.0, 0.0, 23.0]], "atoms": ["Ti1 0.00 0.00 0.00", "N2 -0.03 2.18 -0.35", "C3 -1.19 2.87 0.22", "C4 1.46 0.63 2.48", "N5 1.53 0.08 1.13", "Ni6 1.34 0.00 -2.82", "Al7 -0.02 2.06 -2.34", "C -1.44 -0.62 2.49", "N -1.52 -0.08 1.15", "C -2.90 0.18 0.80", "H -1.66 0.16 3.24", "H -2.18 -1.42 2.63", "H -0.46 -1.04 2.70", "H -3.51 -0.73 0.90", "H -3.00 0.51 -0.24", "H -3.34 0.95 1.46", "C 2.91 -0.19 0.78", "H 3.35 -0.95 1.44", "H 3.00 -0.53 -0.26", "H 3.52 0.72 0.87", "H 0.48 1.05 2.69", "H 2.20 1.43 2.60", "H 1.69 -0.14 3.23", "C -1.17 -2.87 0.18", "N 0.01 -2.18 -0.35", "C 1.17 -2.88 0.22", "H -1.13 -2.91 1.28", "H -1.21 -3.91 -0.19", "H -2.09 -2.38 -0.11", "H 1.17 -2.77 1.32", "H 1.15 -3.94 -0.03", "H 2.11 -2.48 -0.16", "C 1.15 2.88 0.18", "H 2.08 2.38 -0.11", "H 1.19 3.91 -0.20", "H 1.11 2.92 1.27", "H -2.13 2.47 -0.16", "H -1.19 2.77 1.31", "H -1.17 3.94 -0.04", "Al 0.00 -2.06 -2.33", "Al -0.01 0.00 -4.78", "Al 2.82 0.00 -4.77", "Al 2.85 2.00 -2.75", "Ni -1.37 0.00 -2.82", "Al 2.85 -2.01 -2.76", "Ni -1.46 4.05 -2.92", "Ni 1.43 4.05 -2.92", "Ni 4.26 4.03 -2.92", "Al -2.87 2.01 -2.76", "Al -2.87 -2.00 -2.75", "Ni -1.40 2.02 -4.77", "Ni 1.38 2.02 -4.77", "Ni 1.37 -2.02 -4.77", "Ni -4.28 4.03 -2.92", "Ni 4.29 0.00 -2.88", "Ni -4.31 0.00 -2.88", "Al -0.01 4.05 -4.79", "Al 5.70 -2.03 -2.70", "Al -5.73 2.02 -2.70"]}, "run_times": ["the ground state of a slab in VASP, in PBEsol and then RPBE and then r²SCAN (101 atoms): 1,224 s on 16 vCPUs (Intel Xeon).", "a core hole of a slab in VASP, in PBEsol and then RPBE and then r²SCAN, 7 runs (101 atoms): 997 to 1,823 s each on 16 vCPUs (AMD EPYC, Intel Xeon)."]}